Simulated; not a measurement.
{"material": "amorphous SiO₂/largely crystalline HfO₂ with an oxide layer of 75% Tb and 25% Mg", "family": "dipole layers between amorphous silica and largely crystalline hafnia", "design": {"dopant": "Tb", "codopant": "Mg", "share": 25}, "added_cations_1e14_per_cm2": {"Mg": 1.81, "Tb": 5.44}, "method": "Learned potentials made this structure. NEP89 quenched the two films, and PET-MAD relaxed them, and then, with every mass set to 25 u, melted the middle of the stack at 5000 K, held it at 3200 K for 4.5 ps, cooled it to 1400 K in 9 ps and then to 100 K, and relaxed it. r²SCAN in our DFT code at 500 eV (PAW, Γ point, dipole correction) then relaxed it for up to 12 steps, towards 0.12 eV/Å. Atoms tagged 0 stayed where the potentials put them, and those tagged 2 moved as one body. The undoped stacks' and crystalline oxides' values were calculated beforehand in our DFT code, with the same PAW files. A threshold shift is the vacuum step of a blank, which is the same stack with a layer of HfO₂, less this stack's. The learned potential is poor for open 4f shells, so it melted Y in place of Tb, and only the DFT relaxation tells the two apart. There Tb is trivalent, with its 4f electrons held in the core, so their levels are left out of the gap.", "check_against_measurements": "This method missed its check: for six elements, differences between mean shifts were 0.32 V off, where 0.25 was allowed and predicting no change gives 0.44. That supports a large change's direction, and not its size. The other quantities are unchecked. No measured shift was compared for Tb.", "limits": "There is no silicon channel, gate metal or fixed charge, and the layer was put at the interface by hand. The potentials have no explicit long-range electrostatics. PET-MAD's energies favour large dipoles more than r²SCAN's do, so it probably exaggerates differences between layers. The slab's free faces can set its gap. The melt's height is fixed by an assumed volume for each oxide, which the added thickness mostly repeats.", "note": "This is one small glass. Its step scatters from glass to glass by 0.6 to 1.2 V, depending on the layer, so only the mean of many is a prediction. A state's shares are as our DFT code divides it among the atoms, and another division would give other shares.", "caution": "Some of these results are doubtful; see the notes after them.", "zero_of_the_shifts": "The blank only adds HfO₂ to HfO₂, which should shift nothing, yet its vacuum step lies 0.26 ± 0.05 V from that of the stack with no layer, for an unknown cause. So the zero of these shifts is unsure by about that much, and those from the blank were mostly more negative than the measured ones.", "threshold_shift_of_all_cells_V": {"mean": -0.389, "standard_error": 0.071, "cells": 128, "mean_from_the_stack_with_no_layer": -0.124}, "r2SCAN": {"vacuum_step_hafnia_less_silica_eV": -0.597, "slab_gap_eV": 4.196, "highest_filled_state_shares": {"O": 0.94, "Si": 0.01, "Hf": 0.04, "Tb": 0.02, "Mg": 0.0}, "lowest_empty_state_shares": {"O": 0.56, "Si": 0.05, "Hf": 0.17, "Tb": 0.2, "Mg": 0.03}, "threshold_shift_V": 0.05, "largest_force_left_eV_per_angstrom": 0.096, "dopants": {"Mg": {"effective_coordination_number": 3.97, "oxygen_bond_angstrom": 1.983, "share_of_its_oxygens_on_Si": 0.88, "share_of_its_oxygens_on_Hf": 0.12}, "Tb": {"effective_coordination_number": 4.92, "oxygen_bond_angstrom": 2.263, "share_of_its_oxygens_on_Si": 0.35, "share_of_its_oxygens_on_Hf": 0.69}}, "Si_O_Si_bridges": 42, "oxygens_on_one_Si": 12, "O_O_bonds": 0}, "structure_from_the_learned_potentials": {"cell_angstrom": [10.5, 10.5, 29.0], "elements": "O O Si Si O O O O O Si O O O Si Si Si O O Si O Si O O Si O Si O Si O O O O O O O Si Si O Si O Si Si Si O O O Si Si O Si O O O O Si O O Si O O O O O O Si O O O O O Si O Hf O O O O Hf Hf Hf O O O O O Hf O Hf O Hf O O O O Hf Hf O O Hf O O O Hf Hf Hf O O O O Hf O O Hf O O Hf Hf O O O O O O O O Hf O Hf O O O O Hf O O O Hf Hf O Hf O O Hf O O Tb Tb O Tb O O Tb O Tb O O Mg Mg Tb O O O O", "tags": "0101110001010011111010110011101101100000001000010100000110111011010100112212122211112121211122221212111212221122211211221221111211121221222112121111111111111111111", "positions_angstrom": [[4.548, 9.423, 6.3], [1.298, 4.374, 13.108], [1.286, 8.733, 8.91], [0.2, 2.145, 9.89], [5.47, 0.37, 15.348], [3.52, 0.454, 10.363], [8.358, 1.677, 8.471], [8.595, 7.397, 7.764], [8.01, 4.345, 7.576], [5.63, 6.679, 9.743], [7.079, 8.586, 5.811], [9.78, 1.134, 10.837], [4.397, 6.359, 8.687], [4.321, 5.8, 7.191], [5.202, 7.644, 12.65], [3.603, 10.25, 11.819], [6.52, 8.056, 9.412], [5.995, 2.84, 13.468], [0.01, 6.817, 10.546], [0.946, 1.65, 8.453], [7.867, 7.107, 9.19], [2.76, 8.645, 8.222], [5.939, 1.317, 9.707], [4.186, 10.388, 16.22], [8.089, 6.135, 5.585], [7.242, 4.876, 6.231], [4.326, 6.762, 13.658], [4.364, 1.737, 9.794], [6.469, 8.449, 13.359], [6.336, 0.711, 5.329], [5.348, 6.642, 11.329], [9.314, 3.852, 12.187], [6.229, 2.314, 7.368], [1.139, 3.66, 20.113], [3.345, 9.196, 15.555], [0.662, 1.818, 6.842], [0.393, 9.435, 6.235], [3.767, 2.085, 8.302], [6.037, 2.273, 5.77], [2.039, 2.406, 6.266], [8.977, 3.139, 8.04], [6.831, 1.205, 8.369], [0.887, 9.238, 11.82], [0.237, 0.528, 5.936], [6.647, 10.227, 7.748], [4.456, 2.57, 5.63], [3.451, 2.866, 6.885], [9.432, 0.781, 12.417], [1.895, 8.942, 5.793], [0.344, 4.132, 11.825], [9.952, 2.892, 6.757], [6.951, 3.549, 5.259], [3.434, 4.455, 7.167], [9.718, 8.455, 5.642], [8.378, 7.651, 6.177], [4.391, 2.819, 11.056], [1.126, 2.838, 11.046], [3.227, 8.516, 6.648], [7.925, 0.676, 12.991], [0.496, 5.34, 10.775], [2.136, 10.029, 12.527], [3.613, 6.975, 6.32], [4.551, 0.79, 12.69], [3.453, 2.971, 13.638], [6.135, 9.835, 6.25], [8.919, 7.134, 10.437], [0.512, 7.299, 9.086], [6.941, 5.743, 9.383], [0.296, 9.447, 7.848], [5.799, 5.492, 6.625], [4.632, 2.487, 12.652], [1.183, 9.591, 10.263], [1.486, 0.129, 22.211], [5.32, 8.883, 21.732], [6.473, 7.188, 20.045], [0.117, 0.132, 23.684], [6.481, 5.437, 18.03], [9.323, 1.878, 23.312], [1.485, 7.129, 22.21], [9.323, 8.877, 23.314], [1.26, 6.999, 20.125], [6.296, 1.867, 17.884], [8.952, 1.932, 18.035], [10.195, 1.66, 13.568], [5.366, 7.132, 23.69], [5.21, 8.912, 19.526], [8.177, 0.128, 23.74], [2.691, 0.549, 18.702], [2.598, 1.879, 21.928], [2.225, 3.306, 17.182], [3.593, 2.534, 18.783], [9.102, 3.754, 19.793], [0.118, 7.132, 23.685], [8.177, 3.629, 23.739], [4.07, 8.877, 23.315], [6.734, 7.129, 22.216], [6.316, 3.564, 19.942], [0.07, 5.384, 21.727], [1.607, 8.386, 16.155], [7.846, 1.879, 21.928], [6.777, 8.813, 18.021], [9.241, 7.207, 19.582], [0.281, 8.679, 19.364], [1.485, 3.629, 22.211], [7.753, 7.019, 18.244], [8.177, 7.128, 23.741], [5.366, 0.131, 23.689], [7.846, 5.38, 21.927], [8.341, 0.004, 16.091], [5.283, 1.807, 19.667], [7.848, 8.878, 21.928], [5.366, 3.631, 23.69], [4.069, 5.378, 23.316], [9.354, 10.01, 18.774], [1.039, 4.827, 17.708], [4.07, 1.878, 23.317], [7.647, 0.175, 18.004], [3.339, 1.286, 16.501], [0.071, 8.883, 21.728], [5.32, 5.384, 21.733], [9.026, 5.276, 17.897], [0.117, 3.63, 23.683], [2.925, 3.63, 23.739], [6.648, 0.221, 19.963], [4.029, 0.136, 20.126], [7.642, 3.653, 18.131], [1.097, 2.6, 15.719], [6.735, 0.128, 22.217], [3.997, 7.476, 19.126], [8.615, 7.32, 16.263], [7.295, 3.409, 16.088], [2.925, 0.128, 23.739], [10.195, 5.868, 16.307], [0.07, 1.884, 21.726], [2.599, 8.879, 21.924], [0.205, 9.398, 15.254], [9.322, 5.379, 23.313], [6.734, 3.629, 22.216], [5.319, 1.884, 21.732], [10.303, 2.163, 19.696], [1.488, 9.761, 17.698], [2.924, 7.128, 23.738], [0.014, 5.413, 19.537], [2.598, 5.379, 21.926], [0.72, 7.628, 11.807], [8.378, 3.243, 14.004], [10.459, 0.809, 16.498], [1.224, 0.089, 20.104], [2.936, 5.294, 14.254], [9.828, 3.433, 9.36], [10.003, 9.722, 12.519], [8.604, 8.864, 14.749], [9.492, 4.77, 14.94], [5.298, 2.658, 15.745], [4.431, 10.01, 17.804], [0.48, 7.506, 17.63], [6.174, 10.45, 13.51], [1.473, 2.521, 13.81], [4.941, 5.631, 19.559], [1.101, 1.83, 18.18], [4.367, 8.867, 11.9], [3.682, 4.207, 16.123], [1.444, 6.543, 15.322]]}, "structure_after_r2SCAN": {"cell_angstrom": [10.5, 10.5, 29.0], "elements": "O O Si Si O O O O O Si O O O Si Si Si O O Si O Si O O Si O Si O Si O O O O O O O Si Si O Si O Si Si Si O O O Si Si O Si O O O O Si O O Si O O O O O O Si O O O O O Si O Hf O O O O Hf Hf Hf O O O O O Hf O Hf O Hf O O O O Hf Hf O O Hf O O O Hf Hf Hf O O O O Hf O O Hf O O Hf Hf O O O O O O O O Hf O Hf O O O O Hf O O O Hf Hf O Hf O O Hf O O Tb Tb O Tb O O Tb O Tb O O Mg Mg Tb O O O O", "tags": "0101110001010011111010110011101101100000001000010100000110111011010100112212122211112121211122221212111212221122211211221221111211121221222112121111111111111111111", "positions_angstrom": [[4.548, 9.423, 6.3], [1.263, 4.335, 13.028], [1.286, 8.733, 8.91], [0.227, 2.166, 9.853], [5.372, 0.273, 15.097], [3.497, 0.389, 10.294], [8.358, 1.677, 8.471], [8.595, 7.397, 7.764], [8.01, 4.345, 7.576], [5.632, 6.682, 9.715], [7.079, 8.586, 5.811], [9.827, 1.128, 10.74], [4.397, 6.359, 8.687], [4.321, 5.8, 7.191], [5.115, 7.609, 12.597], [3.515, 10.223, 11.774], [6.52, 8.061, 9.4], [5.898, 2.884, 13.314], [0.011, 6.837, 10.549], [0.946, 1.65, 8.453], [7.873, 7.12, 9.194], [2.76, 8.645, 8.222], [5.925, 1.29, 9.696], [4.047, 10.234, 15.858], [8.089, 6.135, 5.585], [7.242, 4.876, 6.231], [4.377, 6.662, 13.643], [4.342, 1.684, 9.762], [6.424, 8.437, 13.174], [6.336, 0.711, 5.329], [5.292, 6.632, 11.275], [9.353, 3.695, 11.967], [6.229, 2.314, 7.368], [1.033, 3.353, 19.688], [3.236, 9.059, 15.131], [0.662, 1.818, 6.842], [0.393, 9.435, 6.235], [3.767, 2.085, 8.302], [6.037, 2.273, 5.77], [2.039, 2.406, 6.266], [8.977, 3.139, 8.04], [6.831, 1.205, 8.369], [0.809, 9.271, 11.799], [0.237, 0.528, 5.936], [6.647, 10.227, 7.748], [4.456, 2.57, 5.63], [3.451, 2.866, 6.885], [9.342, 0.784, 12.271], [1.895, 8.942, 5.793], [0.36, 4.118, 11.728], [9.952, 2.892, 6.757], [6.951, 3.549, 5.259], [3.434, 4.455, 7.167], [9.718, 8.455, 5.642], [8.378, 7.651, 6.177], [4.314, 2.808, 10.962], [1.194, 2.836, 10.979], [3.227, 8.516, 6.648], [7.797, 0.835, 12.664], [0.504, 5.36, 10.726], [2.023, 10.149, 12.49], [3.613, 6.975, 6.32], [4.54, 0.751, 12.558], [3.376, 2.861, 13.529], [6.135, 9.835, 6.25], [8.917, 7.159, 10.445], [0.512, 7.299, 9.086], [6.954, 5.753, 9.387], [0.296, 9.447, 7.848], [5.799, 5.492, 6.625], [4.56, 2.443, 12.536], [1.188, 9.583, 10.253], [1.359, -0.148, 21.812], [5.193, 8.606, 21.333], [6.312, 6.92, 19.655], [-0.01, -0.144, 23.285], [6.36, 5.141, 17.666], [9.196, 1.602, 22.912], [1.358, 6.852, 21.811], [9.196, 8.601, 22.915], [1.117, 6.745, 19.717], [6.213, 1.64, 17.534], [8.858, 1.668, 17.613], [10.113, 1.519, 13.521], [5.239, 6.855, 23.291], [5.077, 8.655, 19.128], [8.05, -0.148, 23.341], [2.567, 0.309, 18.321], [2.47, 1.602, 21.529], [2.086, 3.161, 17.006], [3.487, 2.29, 18.454], [8.996, 3.437, 19.436], [-0.009, 6.855, 23.286], [8.05, 3.353, 23.339], [3.943, 8.601, 22.916], [6.607, 6.852, 21.817], [6.217, 3.284, 19.593], [-0.057, 5.108, 21.328], [1.513, 8.23, 15.793], [7.718, 1.603, 21.529], [6.651, 8.567, 17.653], [9.104, 6.957, 19.203], [0.13, 8.437, 18.978], [1.358, 3.352, 21.812], [7.596, 6.757, 17.899], [8.05, 6.852, 23.342], [5.239, -0.146, 23.29], [7.719, 5.103, 21.528], [8.224, -0.258, 15.697], [5.17, 1.53, 19.298], [7.721, 8.602, 21.529], [5.239, 3.354, 23.291], [3.942, 5.102, 22.917], [9.199, 9.819, 18.53], [0.931, 4.712, 17.422], [3.943, 1.601, 22.918], [7.544, -0.082, 17.625], [3.14, 1.085, 16.149], [-0.056, 8.607, 21.329], [5.192, 5.107, 21.334], [8.918, 5.018, 17.549], [-0.01, 3.354, 23.284], [2.798, 3.353, 23.339], [6.513, -0.049, 19.569], [3.896, -0.131, 19.748], [7.571, 3.402, 17.852], [0.979, 2.663, 15.458], [6.608, -0.149, 21.818], [3.872, 7.233, 18.666], [8.467, 7.124, 16.022], [7.282, 3.212, 15.801], [2.798, -0.148, 23.34], [10.093, 5.704, 15.996], [-0.057, 1.607, 21.327], [2.472, 8.603, 21.525], [0.125, 9.193, 14.854], [9.195, 5.102, 22.914], [6.607, 3.353, 21.817], [5.192, 1.608, 21.333], [10.186, 1.808, 19.29], [1.376, 9.519, 17.348], [2.797, 6.852, 23.339], [-0.129, 5.144, 19.194], [2.47, 5.103, 21.527], [0.701, 7.652, 11.816], [8.183, 3.289, 13.73], [10.329, 0.725, 15.956], [1.088, -0.132, 19.717], [2.961, 5.156, 14.184], [9.862, 3.455, 9.322], [9.836, 9.696, 12.325], [8.506, 8.529, 14.438], [9.207, 5.0, 14.464], [5.212, 2.525, 15.585], [4.305, 9.81, 17.423], [0.281, 7.35, 17.205], [6.213, 10.441, 13.351], [1.411, 2.442, 13.595], [4.774, 5.351, 19.147], [0.97, 1.567, 17.761], [4.155, 8.78, 11.909], [3.625, 4.075, 16.066], [1.379, 6.36, 15.062]]}, "notes_on_the_results": {"known_limit": "Where our DFT code holds a lanthanide's 4f shell in the core, it uses pslibrary's PAW files with an added f projector. That projector was set by agreement with VASP, so a repeat in VASP isn't wholly independent. "}, "run_times": ["melt and quench of 2 cells with the learned potential PET-MAD, 64 runs (163 atoms): 2,876 to 5,284 s each on 4 vCPUs (AMD EPYC, Intel Xeon).", "r²SCAN relaxation in our DFT code, 128 runs (163 atoms): 132 to 1,214 s each on 16 vCPUs (AMD EPYC, Intel Xeon).", "HSE06 single point in our DFT code, 4 runs (163 atoms): 536 to 1,090 s each on 16 vCPUs (AMD EPYC, Intel Xeon)."]}